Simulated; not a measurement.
{"title": "H* + H* → H₂(g), at neighbouring atoms of two dimers in one row (Si–H and Si–H) on H-covered Si₀.₇₅Ge₀.₂₅(001)-2×1, strained to the lattice of Si (−1.0%)", "sort": "recombinative desorption", "process": "epitaxy on Si₀.₇₅Ge₀.₂₅ from the vapour, or its doping, pretreatment or contamination", "equation": "H* + H* → H₂(g)", "surface": "H-covered Si₀.₇₅Ge₀.₂₅(001)-2×1, strained to the lattice of Si (−1.0%): rows of dimers, eight to a cell. Each dangling bond bears H. The site is neighbouring atoms of two dimers in one row (Si and Si), which each bear H. In the equation, * marks a group on the surface.", "series": [{"series": "recombinative desorption, as the crystal changes (reaction: H* + H* → H₂(g); face: (001)-2×1; cover of the other sites: H; strain: that of growth on Si; at neighbouring atoms of two dimers in one row (Si–H and Si–H))", "what_changes": "the crystal", "here": "Si₀.₇₅Ge₀.₂₅"}, {"series": "recombinative desorption, as the site changes (reaction: H* + H* → H₂(g); crystal: Si₀.₇₅Ge₀.₂₅; face: (001)-2×1; cover of the other sites: H; strain: that of growth on Si)", "what_changes": "the site", "here": "at neighbouring atoms of two dimers in one row (Si–H and Si–H)"}, {"series": "recombinative desorption, as the cover of the other sites changes (reaction: H* + H* → H₂(g); crystal: Si₀.₇₅Ge₀.₂₅; face: (001)-2×1; strain: that of growth on Si; at neighbouring atoms of two dimers in one row (Si–H and Si–H))", "what_changes": "the cover of the other sites", "here": "H"}, {"series": "recombinative desorption, as the reaction changes (crystal: Si₀.₇₅Ge₀.₂₅; face: (001)-2×1; cover of the other sites: H; site: neighbouring atoms of two dimers in one row; strain: that of growth on Si)", "what_changes": "the reaction", "here": "H* + H* → H₂(g), at neighbouring atoms of two dimers in one row (Si–H and Si–H)"}, {"series": "recombinative desorption, as the site's atoms change (reaction: H* + H* → H₂(g); crystal: Si₀.₇₅Ge₀.₂₅; face: (001)-2×1; cover of the other sites: H; site: neighbouring atoms of two dimers in one row; strain: that of growth on Si)", "what_changes": "the site's atoms", "here": "at neighbouring atoms of two dimers in one row (Si–H and Si–H)"}, {"series": "recombinative desorption, as the strain changes (reaction: H* + H* → H₂(g); crystal: Si₀.₇₅Ge₀.₂₅; face: (001)-2×1; cover of the other sites: H; at neighbouring atoms of two dimers in one row (Si–H and Si–H))", "what_changes": "the strain", "here": "that of growth on Si"}], "method": {"slab": "The slab has 7 atomic layers, and was built, before its strain, at the weighted mean of the r²SCAN+rVV10 lattice constants of Si and Ge. Its atoms are in one fixed random arrangement, apart from the site's, and other arrangements would give other values. Its lowest two layers are held, as is the underside's ending of H. The top's reconstruction and cover were chosen, and weren't tested against others. For this record DFT relaxed all but the 64 held atoms of the slab's 160 (Ge₂₈Si₈₄H₄₈), in a periodic cell of 15.37 by 15.37 Å at 90° (2.36 nm²) that is 25 Å high.", "dft": "Plane-wave PAW DFT in our DFT code, with a cutoff of 510 eV (around which the plane waves fade out), the single k-point (0.25, 0.25), Gaussian smearing of 0.02 eV and a dipole correction. Each gas is one molecule in a box, at the same cutoff. Structures were converged on r²SCAN+rVV10's own forces, to 0.03 eV/Å unless a doubt says otherwise, by our optimiser, in which a learned potential only chooses the next point. Each energy is then a single point with a search for lower electronic states, magnetic ones included. The values in HSE06-D3(BJ), rev-vdW-DF2, RPBE and ωB97M-V are such single points on r²SCAN+rVV10's structures, and not those methods' own minima or saddles. RPBE has no dispersion term, so can put a state that dispersion binds, as it does a large adsorbed molecule, far too high.", "search": "Paths were searched with the potential PET-MAD (PET-MAD-S 1.6, learned from r²SCAN without spin), with D3(BJ) added. From 1 choice of reacting atoms it relaxed 95 poses with the bonds half made, tried to climb from 1 of them to saddles, and drove the bonds from 10 other starts, and found 11 paths, repeats included. One of the lowest paths was then tried in DFT. Each saddle has a negative curvature in DFT, and was followed down on both sides. A lower path, or another reaction altogether, may exist.", "zero_point_terms": "They are harmonic, from the vibrations of 11 atoms at and around the reacting bonds, with all the others held. Each is for r²SCAN+rVV10's own states, and needn't suit a method whose value is between others."}, "known_errors": ["This sort of step missed our check against measurements. Against 6 measured barriers to the desorption of H₂ from Si, Ge and diamond, and of HCl and HBr from Ge, with zero-point terms added and the lowest of our mechanisms for each, r²SCAN+rVV10 was off by 0.33 eV on average (15% of their mean size), and too high in 4. On the same structures the error was 0.34 eV (15%) in HSE06-D3(BJ), 0.43 eV (19%) in rev-vdW-DF2, 0.49 eV (21%) in RPBE. Of 8 differences over 0.3 eV between those cases, r²SCAN+rVV10 had the right sign in 8, and was off by 0.63 eV (39%) on average. Most of the references rest on desorption peaks with an assumed prefactor, and are uncertain by about 15%. The largest misses, on diamond, are each for one mechanism. ", "In 94 random steps of this kind, a second search with two to four times the tries found a path more than 0.1 eV lower, or one with no barrier, in 6, where barriers averaged 1.0 eV. Six slower ones hadn't ended, and neither search can find a mechanism that wasn't among its routes.", "On our structures, mostly of non-metals, VASP's single points repeated 133 of r²SCAN+rVV10's barriers to 0.008 eV on average (1% of their mean size), and 159 reaction energies to 0.012 eV (1%). A finer k-mesh moved such values by under 0.01 eV on average (under 1%), and by 0.17 eV at most.", "Energies are electronic ones, extrapolated to no smearing, with no zero-point, thermal or entropy terms and no spin–orbit coupling. They hold for this slab and coverage, and the slab's size wasn't varied for this case."], "reacting_bonds": {"site_and_mechanism": "the two groups join and leave", "bonds_to_form": ["H159–H160"], "bonds_to_break": ["Si11–H159", "Si15–H160"]}, "outcome": "One saddle was found on the path.", "values": [{"quantity": "barrier", "definition": "The energy of the saddle less that of the surface before the step.", "eV": {"r²SCAN+rVV10": 2.35, "HSE06-D3(BJ)": 2.32, "rev-vdW-DF2": 2.1, "RPBE": 2.14, "ωB97M-V": 2.83}, "agreement": "The slab's 4 methods with dispersion span 0.73 eV, or 31% of r²SCAN+rVV10's value.", "zero_point_term_to_add_eV": {"r²SCAN+rVV10": -0.1}}, {"quantity": "reverse barrier", "definition": "The energy of the saddle less that of the path's end.", "eV": {"r²SCAN+rVV10": 0.05, "HSE06-D3(BJ)": 0.03, "rev-vdW-DF2": -0.09, "RPBE": 0.0, "ωB97M-V": 0.13}, "agreement": "The slab's 4 methods with dispersion disagree on the sign, and span 0.22 eV.", "zero_point_term_to_add_eV": {"r²SCAN+rVV10": 0.02}}, {"quantity": "largest rise", "definition": "Each method's own largest rise from one state to a later one, between the reactants and the products, among the states that it calculated. In r²SCAN+rVV10 it's from the surface before the step to the saddle.", "eV": {"r²SCAN+rVV10": 2.35, "HSE06-D3(BJ)": 2.37, "rev-vdW-DF2": 2.27, "RPBE": 2.14, "ωB97M-V": 2.83}, "agreement": "The slab's 4 methods with dispersion span 0.56 eV, or 24% of r²SCAN+rVV10's value.", "zero_point_term_to_add_eV": {"r²SCAN+rVV10": -0.1}}, {"quantity": "reaction energy", "definition": "The energy of the products apart less that of the surface before the step. It's negative where the step releases energy. The surface after is the lowest of 3 relaxed forms.", "eV": {"r²SCAN+rVV10": 2.34, "HSE06-D3(BJ)": 2.37, "rev-vdW-DF2": 2.27, "RPBE": 2.12, "ωB97M-V": 2.75}, "agreement": "The slab's 4 methods with dispersion agree on the sign, and span 0.48 eV, or 21% of r²SCAN+rVV10's value. RPBE, without dispersion, has the same sign as r²SCAN+rVV10.", "zero_point_term_to_add_eV": {"r²SCAN+rVV10": -0.16}}, {"quantity": "reaction energy before anything leaves", "definition": "The energy of the path's end less that of the surface before the step.", "eV": {"r²SCAN+rVV10": 2.3, "HSE06-D3(BJ)": 2.29, "rev-vdW-DF2": 2.19, "RPBE": 2.14, "ωB97M-V": 2.7}, "agreement": "The slab's 4 methods with dispersion agree on the sign, and span 0.51 eV, or 22% of r²SCAN+rVV10's value. RPBE, without dispersion, has the same sign as r²SCAN+rVV10.", "zero_point_term_to_add_eV": {"r²SCAN+rVV10": -0.11}}, {"quantity": "desorption energy of what leaves", "definition": "The energy of the products apart less that of the path's end. It includes the surface's relaxation afterwards, and no barrier to it was searched for.", "eV": {"r²SCAN+rVV10": 0.04, "HSE06-D3(BJ)": 0.08, "rev-vdW-DF2": 0.08, "RPBE": -0.03, "ωB97M-V": 0.05}, "agreement": "The slab's 4 methods with dispersion agree on the sign, and span 0.04 eV.", "zero_point_term_to_add_eV": {"r²SCAN+rVV10": -0.04}}], "rate_constants": {"about": "log₁₀ of rates in s⁻¹ over one saddle at one site, by harmonic transition-state theory. Each takes its method's energies, and r²SCAN+rVV10's quantum vibrations of the atoms that the zero-point terms cover, with those under 50 cm⁻¹ raised to that. The spread is that of the methods with dispersion. It isn't the whole error, since tunnelling, other paths, anharmonic motion and the other atoms' entropy are left out. None is given where a barrier is too low for the theory, or from a molecule that the method binds by under 3kT. They haven't been checked against measurements, and aren't rates of growth or etching.", "tables": [{"of": "From the surface before the step over the saddle.", "rates": [{"celsius": 400, "log10_per_second": {"r²SCAN+rVV10": -3.1, "HSE06-D3(BJ)": -2.9, "rev-vdW-DF2": -1.2, "RPBE": -1.6, "ωB97M-V": -6.8}, "spread_in_decades": 5.6}, {"celsius": 600, "log10_per_second": {"r²SCAN+rVV10": 0.9, "HSE06-D3(BJ)": 1.0, "rev-vdW-DF2": 2.4, "RPBE": 2.1, "ωB97M-V": -1.9}, "spread_in_decades": 4.3}, {"celsius": 800, "log10_per_second": {"r²SCAN+rVV10": 3.4, "HSE06-D3(BJ)": 3.5, "rev-vdW-DF2": 4.6, "RPBE": 4.4, "ωB97M-V": 1.1}, "spread_in_decades": 3.5}, {"celsius": 1000, "log10_per_second": {"r²SCAN+rVV10": 5.1, "HSE06-D3(BJ)": 5.3, "rev-vdW-DF2": 6.2, "RPBE": 6.0, "ωB97M-V": 3.2}, "spread_in_decades": 3.0}]}]}, "states": {"about": "All of these are r²SCAN+rVV10's, unless a key names another method. An atom's number is its place in the cell, and a bonded neighbour is any atom within about 1.3 times the sum of the covalent radii, which at a saddle can be a mere contact. Energies count from the surface before the step, with any arriving gas far away. An imaginary wavenumber is from DFT's curvature along a direction that the optimiser's model gave, so its size is a lower limit. Stiff vibrations are the harmonic ones above 1300 cm⁻¹, of the atoms around the reacting bonds alone. Bader's charges are left out where their basins were doubtful, and on a slab with covalent bonds between like atoms, where their signs can mislead. Löwdin's are on another scale, and are too positive by the electrons that their orbitals miss, as their mean shows. Atoms' moments are Hirshfeld's. A slab's gap and edges are those of the whole thin slab at its k-points, surface states and underside included, so they aren't the material's own. Those points omit Γ, so they can overstate even the slab's gap, and serve only to compare states. Where a molecule has no bound empty level, its LUMO is a state of its box. The dipole is the whole cell's, and is positive where its positive end is on top.", "in_order": [{"state": "the surface before the step", "is": "a minimum", "energy_eV": 0.0, "lengths_Å": {"H159–H160": 3.79, "Si11–H159": 1.49, "Si15–H160": 1.49}, "stiff_vibrations_per_cm": [2065, 2155, 2161, 2163], "bonded_neighbours_Å": {"Si11": "H159 1.49, Si27 2.34, Ge23 2.38, Ge12 2.44", "Si15": "H160 1.49, Si27 2.34, Si31 2.35, Si16 2.40", "H159": "Si11 1.49", "H160": "Si15 1.49"}, "loewdin_charges_e": {"Si11": 0.2, "Si15": 0.15, "H159": -0.04, "H160": -0.04, "mean of all atoms": 0.04}, "gap_eV": {"r²SCAN+rVV10": 1.97, "HSE06-D3(BJ)": 2.42}, "band_edges_from_the_vacuum_eV": {"r²SCAN+rVV10": {"highest_filled": -5.22, "lowest_empty": -3.25}, "HSE06-D3(BJ)": {"highest_filled": -5.45, "lowest_empty": -3.03}}, "dipole_e_Å": 0.23}, {"state": "the path's start", "is": "a minimum", "energy_eV": 0.0, "lengths_Å": {"H159–H160": 3.79, "Si11–H159": 1.49, "Si15–H160": 1.49}}, {"state": "the saddle", "is": "a saddle", "energy_eV": 2.35, "lengths_Å": {"H159–H160": 0.79, "Si11–H159": 2.32, "Si15–H160": 2.33}, "angles_deg": {"Si11–H159–H160": 129, "Si15–H160–H159": 129}, "imaginary_wavenumber_per_cm": 287, "stiff_vibrations_per_cm": [2064, 2159, 3339], "bonded_neighbours_Å": {"Si11": "Si27 2.32, Ge23 2.39, Ge12 2.45", "Si15": "Si27 2.32, Si31 2.34, Si16 2.40", "H159": "H160 0.79", "H160": "H159 0.79"}, "loewdin_charges_e": {"Si11": 0.07, "Si15": 0.02, "H159": 0.02, "H160": 0.02, "mean of all atoms": 0.04}, "moments_muB": {"cell": 0.0, "Si15": 0.35, "Si11": -0.35}, "gap_eV": {"r²SCAN+rVV10": 1.24, "HSE06-D3(BJ)": 1.57}, "dipole_e_Å": 0.2}, {"state": "the path's end", "is": "a minimum", "energy_eV": 2.3, "lengths_Å": {"H159–H160": 0.75, "Si11–H159": 3.02, "Si15–H160": 3.05}, "stiff_vibrations_per_cm": [2064, 2160, 4310], "bonded_neighbours_Å": {"Si11": "Si27 2.33, Ge23 2.37, Ge12 2.44", "Si15": "Si27 2.33, Si31 2.33, Si16 2.39", "H159": "H160 0.75", "H160": "H159 0.75"}, "loewdin_charges_e": {"Si11": 0.07, "Si15": 0.02, "H159": 0.03, "H160": 0.03, "mean of all atoms": 0.04}, "moments_muB": {"cell": 0.0, "Si15": 0.54, "Si11": -0.54}, "gap_eV": {"r²SCAN+rVV10": 1.26, "HSE06-D3(BJ)": 1.56}, "dipole_e_Å": 0.21}, {"state": "the surface after the step", "is": "a minimum", "stiff_vibrations_per_cm": [2065, 2161], "bonded_neighbours_Å": {"Si11": "Si27 2.33, Ge23 2.37, Ge12 2.44", "Si15": "Si27 2.33, Si31 2.33, Si16 2.39"}, "loewdin_charges_e": {"Si11": 0.08, "Si15": 0.02, "mean of all atoms": 0.04}, "moments_muB": {"cell": 0.0, "Si15": 0.58, "Si11": -0.58}, "gap_eV": {"r²SCAN+rVV10": 1.24, "HSE06-D3(BJ)": 1.55}, "band_edges_from_the_vacuum_eV": {"r²SCAN+rVV10": {"highest_filled": -5.12, "lowest_empty": -3.88}, "HSE06-D3(BJ)": {"highest_filled": -5.29, "lowest_empty": -3.75}}, "dipole_e_Å": 0.2}, {"state": "the leaving gas", "is": "a molecule of H₂", "lengths_Å": {"H159–H160": 0.74}, "stiff_vibrations_per_cm": [4431], "bonded_neighbours_Å": {"H159": "H160 0.74", "H160": "H159 0.74"}, "loewdin_charges_e": {"H159": 0.04, "H160": 0.04, "mean of all atoms": 0.04}, "homo_lumo_gap_eV": {"r²SCAN+rVV10": 10.91, "HSE06-D3(BJ)": 11.49}}]}, "structures": {"about": "Positions in Å of the reacting groups and the atoms that hold them, with the vacuum along +z. The slab is periodic in its plane, so two bonded atoms may be printed a cell apart. The minima and saddles are r²SCAN+rVV10's.", "the path's start": "Si11 8.41 7.74 15.19; Ge12 10.85 7.70 15.18; Si15 8.42 11.54 15.14; Si16 10.82 11.53 15.14; Ge23 7.80 5.80 13.96; Si27 7.84 9.62 13.92; Si31 7.81 13.44 13.90; H159 7.87 7.76 16.58; H160 7.87 11.55 16.53", "the saddle": "Si11 8.41 7.77 15.17; Ge12 10.86 7.70 15.18; Si15 8.44 11.50 15.08; Si16 10.83 11.52 15.13; Ge23 7.79 5.80 13.98; Si27 7.81 9.61 13.89; Si31 7.80 13.44 13.91; H159 8.13 9.28 16.91; H160 8.14 10.07 16.89", "the path's end": "Si11 8.42 7.72 15.16; Ge12 10.86 7.69 15.18; Si15 8.44 11.55 15.08; Si16 10.83 11.53 15.14; Ge23 7.79 5.78 13.95; Si27 7.81 9.61 13.95; Si31 7.81 13.45 13.89; H159 8.30 9.31 17.72; H160 8.31 10.06 17.74"}, "run_times": ["relaxations with the learned potential PET-MAD and D3(BJ) (160 atoms): 22 s on 8 vCPUs (Intel Xeon).", "search for the step's paths with the learned potential PET-MAD and D3(BJ) (160 atoms): 567 s on 16 vCPUs (Intel Xeon).", "r²SCAN+rVV10 relaxation in our DFT code, with the learned potential PET-MAD choosing the steps, 4 runs (158 to 160 atoms): 53 to 284 s each on 16 vCPUs (AMD EPYC).", "r²SCAN+rVV10 single point in our DFT code, with a search for lower electronic states, 8 runs (158 to 160 atoms): 115 to 566 s each on 16 vCPUs (AMD EPYC).", "r²SCAN+rVV10 search for saddles and their ends in our DFT code, with the learned potential PET-MAD choosing the steps (160 atoms): 1,016 s on 16 vCPUs (AMD EPYC).", "r²SCAN+rVV10 relaxation of a molecule in our DFT code, with the learned potential PET-MAD choosing the steps (2 atoms): 17 s on 8 vCPUs (AMD EPYC).", "r²SCAN+rVV10 single point of a molecule in our DFT code, with a search for lower electronic states (2 atoms): 16 s on 8 vCPUs (AMD EPYC).", "rev-vdW-DF2 single point of a molecule in our DFT code, with a search for lower electronic states (2 atoms): 13 s on 8 vCPUs (AMD EPYC).", "RPBE single point of a molecule in our DFT code, with a search for lower electronic states (2 atoms): 6 s on 8 vCPUs (AMD EPYC).", "HSE06-D3(BJ) single point of a molecule in our DFT code, with a search for lower electronic states (2 atoms): 10 s on 8 vCPUs (AMD EPYC).", "ωB97M-V single point of a molecule in our DFT code, with a search for lower electronic states (2 atoms): 29 s on 8 vCPUs (AMD EPYC).", "rev-vdW-DF2 single point in our DFT code, with a search for lower electronic states (160 atoms): 80 s on 16 vCPUs (AMD EPYC).", "RPBE single point in our DFT code, with a search for lower electronic states (160 atoms): 55 s on 16 vCPUs (AMD EPYC).", "HSE06-D3(BJ) single point in our DFT code, with a search for lower electronic states (160 atoms): 25 s on one H200.", "ωB97M-V single point in our DFT code, with a search for lower electronic states (160 atoms): 79 s on one H200.", "rev-vdW-DF2 single points on 3 structures in our DFT code, with a search for lower electronic states (160 atoms): 521 s on 16 vCPUs (AMD EPYC).", "RPBE single points on 3 structures in our DFT code, with a search for lower electronic states (160 atoms): 384 s on 16 vCPUs (AMD EPYC).", "HSE06-D3(BJ) single points on 3 structures in our DFT code, with a search for lower electronic states (160 atoms): 75 s on one H200.", "ωB97M-V single points on 3 structures in our DFT code, with a search for lower electronic states (160 atoms): 331 s on one H200.", "r²SCAN+rVV10 force constants by finite differences in our DFT code, 4 runs (158 to 160 atoms): 823 to 3,410 s each on 16 vCPUs (AMD EPYC).", "r²SCAN+rVV10 force constants by finite differences in our DFT code (2 atoms): 24 s on 8 vCPUs (AMD EPYC)."]}